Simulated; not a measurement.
{"material": "amorphous Ge₃₅Ga₇Se₅₈", "nominal_atomic_percent": {"Ga": 7.0, "Ge": 35.0, "Se": 58.0}, "how_its_cells_were_made": "A learned potential (a NEP) cooled 6 melts of about 100 atoms (starting temperature 1200 K) at 0.7 K/ps, under 0.3 GPa, and another, PET-MAD, annealed them. VASP, in r²SCAN+rVV10 without spin, then relaxed each glass's atoms and volume at 0 K. The melts were cooled under a load, which was chosen to bring six trial glasses near their measured densities. So fast a quench leaves more disorder than a real glass has, and the composition may really crystallise or unmix.", "cell": "Number 4 of 6. One cell's values scatter about the glass's.", "atoms_in_the_cell": {"Ga": 8, "Ge": 35, "Se": 58}, "structure": {"method": "A learned potential's quench, last relaxed in r²SCAN+rVV10 by our DFT code.", "cubic_cell_side_angstrom": 14.074, "positions_angstrom": {"Ga": [[2.73, 8.37, 2.55], [8.27, 6.7, 11.04], [10.68, 12.42, 8.42], [9.79, 3.23, 2.1], [7.56, 13.32, 8.57], [11.95, 12.63, 4.65], [0.63, 0.15, 12.54], [13.19, 3.6, 7.25]], "Ge": [[2.83, 9.28, 10.22], [3.97, 1.39, 13.62], [12.24, 7.24, 11.45], [4.67, 9.75, 4.81], [0.68, 1.25, 4.96], [10.97, 6.46, 7.85], [1.76, 10.88, 13.88], [9.3, 1.63, 7.23], [2.24, 7.64, 13.16], [5.07, 5.56, 3.66], [10.59, 11.11, 2.25], [4.21, 10.06, 13.41], [4.04, 13.11, 4.3], [9.89, 7.92, 0.17], [7.99, 4.51, 5.32], [8.84, 13.85, 0.59], [11.79, 13.47, 12.0], [11.83, 9.02, 5.58], [10.92, 1.82, 5.33], [3.39, 2.43, 2.97], [9.27, 6.4, 4.18], [0.6, 5.72, 9.92], [2.53, 8.37, 7.19], [0.67, 12.93, 2.36], [0.4, 7.23, 6.47], [5.34, 13.54, 0.76], [6.3, 9.59, 2.83], [10.34, 5.55, 0.36], [6.87, 4.59, 9.15], [7.35, 12.45, 11.63], [13.75, 2.46, 10.62], [8.99, 10.46, 10.77], [5.68, 3.23, 11.66], [2.51, 3.94, 12.69], [10.87, 1.82, 12.64]], "Se": [[13.38, 12.58, 13.62], [12.89, 10.99, 3.02], [0.95, 8.71, 0.99], [12.5, 12.15, 6.91], [1.04, 9.55, 11.77], [4.07, 11.99, 2.2], [8.74, 2.41, 4.13], [4.79, 8.42, 1.18], [5.19, 3.05, 9.1], [9.53, 7.79, 6.24], [6.65, 6.91, 9.23], [4.45, 5.29, 12.17], [8.29, 4.35, 0.66], [12.11, 3.65, 9.44], [11.69, 4.66, 2.09], [4.89, 3.92, 1.88], [10.74, 1.16, 1.04], [9.8, 8.86, 2.4], [6.24, 11.51, 13.71], [2.25, 1.14, 1.37], [0.76, 5.76, 12.81], [2.9, 13.84, 12.13], [7.8, 7.94, 13.07], [7.92, 0.56, 12.65], [11.72, 4.12, 5.48], [11.72, 8.92, 13.2], [8.75, 4.1, 7.63], [9.67, 12.42, 3.99], [8.61, 11.11, 8.28], [4.8, 8.14, 6.57], [1.6, 3.31, 4.26], [5.61, 4.39, 5.67], [1.05, 5.07, 7.27], [5.14, 11.86, 5.93], [13.6, 0.06, 10.26], [8.1, 4.22, 11.17], [2.84, 7.04, 9.34], [4.84, 1.22, 4.44], [1.82, 3.36, 10.16], [1.67, 13.11, 4.85], [2.29, 10.5, 8.29], [9.91, 11.78, 0.04], [14.01, 1.36, 7.15], [13.04, 0.51, 3.42], [13.5, 2.33, 13.01], [5.77, 13.33, 10.08], [11.19, 5.14, 12.3], [7.43, 0.38, 6.5], [13.39, 7.32, 4.43], [12.87, 8.32, 7.9], [9.71, 0.47, 9.32], [7.22, 13.97, 2.25], [6.95, 7.05, 3.19], [10.19, 7.77, 9.92], [11.38, 11.48, 10.6], [4.97, 9.42, 11.22], [2.84, 6.32, 3.81], [2.33, 9.92, 4.34]]}}, "density": {"method": "The volume that VASP's r²SCAN+rVV10 gave after the learned potential's quench.", "known_error": "It was about 4% under the measured density in 32 chalcogenide glasses and films.", "g_per_cm3": 4.57}, "thermal_conductivity": {"method": "Calculated by the harmonic theory of Allen and Feldman, in r²SCAN+rVV10 without spin, by our plane-wave PAW DFT code. That relaxed the cell's atoms again at its volume, to 0.003 eV/Å, and found its force constants by perturbation theory, at 420 eV and Γ. They were interpolated to 4×4×4 wavevectors, with the long-ranged forces of the Born charges. A mode's diffusivity sums its couplings to the others by the heat flux, and we gave that sum's delta function a Gaussian's standard deviation of 0.43 meV, which is four spacings of the lower half of the modes. The modes have Bose–Einstein statistics, and the structure is frozen at every temperature. Anharmonicity, the long free paths of sound waves, any electrons' heat and a film's interfaces are left out.", "known_error": "It usually reads low, and it failed its check on changes. For about 35 chalcogenide glasses and films at room temperature, it gave a median of about 0.75 of the measured value, and 0.6 to 1.15 for eight in ten. Most bulk selenides read about 0.7, as did Ge₂Sb₂Te₅, the best-measured film, while one laboratory's films and two Te-rich glasses mostly read high. It followed the changes among bulk Ge–Ga–Se glasses, but among like tellurides it did worse than assuming none. Other temperatures are unchecked, and many such glasses soften or crystallise below 600 K.", "at_300_k_w_per_m_k": 0.184, "along_x_y_and_z_at_300_k_w_per_m_k": [0.169, 0.186, 0.197], "by_temperature_w_per_m_k": {"100 K": 0.162, "150 K": 0.174, "200 K": 0.18, "250 K": 0.182, "300 K": 0.184, "400 K": 0.186, "500 K": 0.186, "600 K": 0.187}}, "dielectric_response": {"method": "Perturbation theory in r²SCAN+rVV10 by our DFT code, on one shifted k-point, with the ions' part from the harmonic modes at Γ. One soft mode can dominate that part in a cell.", "known_error": "These weren't checked against measurements, and defect levels in a quenched cell's gap can inflate them. In 99 chalcogenide cells the electronic constant was a median 6% above that of a method in VASP, and the static one 9%. In this cell, the program warned that the k-points may be too few for this response.", "electronic_dielectric_constant": 8.45, "static_dielectric_constant": 16.5, "mean_born_charges_e": {"Ga": 2.44, "Ge": 2.28, "Se": -1.71}}, "run_times": ["r²SCAN+rVV10 relaxation, perturbation theory with a field and Allen–Feldman sums in our DFT code (101 atoms): 3,366 s on 16 vCPUs (AMD EPYC)."]}